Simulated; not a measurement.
{"formula": "Ba2ZrVS6", "space_group": "Fm-3m", "property": "Bader charges", "method": {"name": "r²SCAN, with Bader's analysis of the density", "program": "our DFT code", "known_error": "In our tests on over 100 crystals, our DFT code's and VASP's mean charges of an element differed by 0.01 e in the median, and by about 0.3 e at most, in perchlorates, where our DFT code's match a calculation with all the electrons."}, "notes": ["A Bader charge is not an oxidation state: in a salt it's usually smaller, and in an alloy it also counts how the atoms share the space.", "Our own script averages the atoms' charges, and gives any maximum of the density on a bond between two like atoms of a non-metal or metalloid to those atoms.", "Electrons between the atoms, as in an electride, count as an atom's unless the density has a maximum there.", "The remaining notes are on the crystal's structure and ground state.", "Without a U, r²SCAN can turn an insulating sulfide or selenide with moments into a metal, as r²SCAN did GaV₄S₈ in our tests, though most such metals had no gap in HSE06 either.", "r²SCAN can give a metal moments that are too large, or that the real one lacks, and can choose the wrong order."], "caution": "The crystal's structure or ground state is in some doubt; see the notes after the results.", "structure": {"cell": {"a": 9.768}, "sites": [["Ba", "8c", 0.25, 0.25, 0.25], ["Zr", "4a", 0, 0, 0], ["V", "4b", 0.5, 0.5, 0.5], ["S", "24e", 0.2573, 0, 0]], "relaxed_in": "r²SCAN", "starting_structure": "a calculated one from the Alexandria database"}, "values": {"mean_charges_e": {"Ba": 1.55, "Zr": 2.16, "V": 1.68, "S": -1.16}, "mean_basin_volumes_Å3": {"Ba": 26.3, "Zr": 12.1, "V": 8.9, "S": 26.6}}, "ground_state": {"method": "r²SCAN", "program": "our DFT code", "energy_above_hull_meV_per_atom": 93, "magnetic_order": "ferromagnetic"}, "notes_on_the_results": {"notes": ["The remaining notes are on the crystal's structure and ground state.", "A distortion to a lower symmetry shifts atoms by up to 0.01 Å, which is averaged out in the structure that is given."]}, "run_times": {"this_property": ["Our DFT code, r²SCAN single point with Bader charges (10 atoms, 7×7×7 k-mesh, spin-polarised): 31 s on 16 vCPUs (Intel Xeon)."]}}